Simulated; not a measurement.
{"formula": "ScMgRhAu", "space_group": "F-43m", "property": "relaxed structure and formation energy", "method": {"name": "r²SCAN", "program": "our DFT code", "known_error": "On alloys and other crystals with few anions or none in our tests, it missed measured formation enthalpies by 0.05 eV per atom and volumes by 1.5% on average. Its competing phases and elements may have used any of our builds. Put on one zero, their energies agreed within 0.13 meV per atom in nine of ten, but about one magnetic run in fifty ended in another state."}, "notes": ["A learned potential took the relaxation's first steps, and DFT finished it. No distortion of lower symmetry was looked for, except any that an order of spins or orbitals brings, so the crystal may be unstable against one.", "The values with spin–orbit coupling rest on a further run, with no atom moved. All the others leave it out. In our tests on six compounds, our DFT code and VASP differed by 0.01 eV per atom on average in the coupling's effect on the formation energy.", "The hull is built from a list of measured and predicted phases of these elements, in the same method. Most of those were relaxed by a learned potential and then loosely by DFT, which in a few left the potential's cell as it was.", "In our tests the cohesive energies of 22 transition metals missed by 0.4 eV per atom on average, and a compound carries its elements' errors in proportion.", "The states at the Fermi level are averaged over about 0.1 eV.", "The formation energy is relative to hcp Sc (ferromagnetic in r²SCAN, unlike the real metal; the moments lower that metal by about 40 meV per Sc atom), hcp Mg, fcc Rh and fcc Au.", "Our list of phases has no other structure of this formula, so none was compared."], "structure": {"cell": {"a": 6.474}, "sites": [["Sc", "4a", 0, 0, 0], ["Mg", "4b", 0.5, 0.5, 0.5], ["Rh", "4c", 0.25, 0.25, 0.25], ["Au", "4d", 0.75, 0.75, 0.75]], "relaxed_in": "r²SCAN", "before_relaxation": {"source": "a calculated one from the Alexandria database", "space_group": "F-43m", "cell": {"a": 6.522}, "sites": [["Sc", "4a", 0, 0, 0], ["Mg", "4b", 0.5, 0.5, 0.5], ["Rh", "4c", 0.25, 0.25, 0.25], ["Au", "4d", 0.75, 0.75, 0.75]]}}, "values": {"formation_energy_eV_per_atom": -0.75, "energy_above_hull_meV_per_atom": 92, "cohesive_energy_eV_per_atom": 4.4, "band_gap_eV": 0.0, "states_at_fermi_level_per_eV_per_atom": 0.58, "unenhanced_sommerfeld_coefficient_mJ_per_K2_per_mol_of_atoms": 1.36, "density_g_per_cm3": 9.04, "volume_Å3_per_atom": 16.96, "magnetic_order": "none", "formation_energy_with_spin_orbit_eV_per_atom": -0.765, "band_gap_with_spin_orbit_eV": 0.0, "states_at_fermi_level_with_spin_orbit_per_eV_per_atom": 0.6, "dimensions_of_bonding": 3, "is_polar": false, "nearest_neighbours_Å": {"Mg–Rh": 2.8, "Sc–Au": 2.8}, "neighbours": {"Sc": "4 Au at 2.80 Å, 4 Rh at 2.80 Å and 6 Mg at 3.24 Å", "Mg": "4 Rh at 2.80 Å, 4 Au at 2.80 Å and 6 Sc at 3.24 Å", "Rh": "4 Mg at 2.80 Å, 4 Sc at 2.80 Å and 6 Au at 3.24 Å", "Au": "4 Sc at 2.80 Å, 4 Mg at 2.80 Å and 6 Rh at 3.24 Å"}, "lowest_mixture_of_other_formulas": [{"formula": "MgAu", "space_group": "Pm-3m", "share_of_atoms": 0.5, "formation_energy_eV_per_atom": -0.61, "structure_is_from": "the Materials Project"}, {"formula": "ScRh", "space_group": "Pm-3m", "share_of_atoms": 0.5, "formation_energy_eV_per_atom": -1.075, "structure_is_from": "the Materials Project"}], "energy_above_that_mixture_meV_per_atom": 92}, "notes_on_the_results": {"notes": ["No lower state came from starting with parallel or opposed spins."]}, "run_times": {"relaxation_and_ground_state": ["The learned potential PET-MAD, first guess at the structure, which DFT may not use (4 atoms): 18 s on 4 vCPUs (AMD EPYC).", "Our DFT code, r²SCAN single point, 7 runs: from 6 s (4 atoms, 8×8×8 k-mesh, light settings) to 26 s (8 atoms, 256 k-points, spin-polarised, light settings) on 4 vCPUs, summing to 82 s.", "Our DFT code, r²SCAN relaxation, 2 runs (4 atoms, 4 steps): 11 s (8×8×8 k-mesh) and 26 s (15×15×15 k-mesh) on 4 vCPUs (Intel Xeon).", "Our DFT code, r²SCAN single point with band energies (4 atoms, 9×9×9 k-mesh, bands at 108 k-points): 29 s on 4 vCPUs (Intel Xeon).", "Our DFT code, r²SCAN single point with density of states (4 atoms, 2,000 k-points): 30 s on 4 vCPUs (Intel Xeon).", "Our DFT code, r²SCAN+SOC single point with density of states (4 atoms, 2,000 k-points): 7 s on 16 vCPUs (AMD EPYC).", "Together these used 15 vCPU-minutes."]}}